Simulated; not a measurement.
{"formula": "Co2Sn3S3", "space_group": "R-3", "property": "electric field gradients and quadrupole couplings", "method": {"name": "r²SCAN", "program": "dft", "known_error": "In our tests on 74 crystals, 83 quadrupole couplings of various elements lay typically 10% from the measured ones, and within 25% four times in five, though small ones can be far off."}, "notes": ["The gradients are for atoms at rest. Vzz is the tensor's principal value of largest size. A coupling is the size of eQVzz/h, for the isotope's tabulated quadrupole moment Q (Stone, IAEA, INDC(NDS)-0833, 2021). A site's number counts its element's sites in the structure's order.", "Spin–orbit coupling is left out, which can move the gradients at and beside Sn. In our tests it moved some heavy elements' by next to nothing, and Bi's in Bi₂Se₃ by over half."], "values": {"sites": {"Co1": {"Vzz_1e21_V_per_m2": -1.54, "asymmetry": 0.0, "Vzz_axis": "along c", "isotope": "59Co", "quadrupole_coupling_size_MHz": 15.7, "highest_NQR_line_MHz": 3.36}, "Co2": {"Vzz_1e21_V_per_m2": 2.51, "asymmetry": 0.48, "Vzz_axis": "at 64° to its shortest bond (to S)", "isotope": "59Co", "quadrupole_coupling_size_MHz": 25.5, "highest_NQR_line_MHz": 5.34}, "Sn1": {"Vzz_1e21_V_per_m2": -32.9, "asymmetry": 0.55}, "Sn2": {"Vzz_1e21_V_per_m2": -32.7, "asymmetry": 0.53}, "S1": {"Vzz_1e21_V_per_m2": -2.83, "asymmetry": 0.36, "isotope": "33S", "quadrupole_coupling_size_MHz": 4.75, "highest_NQR_line_MHz": 2.43}, "S2": {"Vzz_1e21_V_per_m2": 2.08, "asymmetry": 0.15, "isotope": "33S", "quadrupole_coupling_size_MHz": 3.49, "highest_NQR_line_MHz": 1.75}}}, "structure": {"cell": {"a": 11.955, "c": 14.602}, "sites": [["Co", "6c", 0, 0, 0.2379], ["Co", "18f", -0.0003, 0.4944, 0.2372], ["Sn", "18f", 0.0106, 0.1714, 0.3399], ["Sn", "18f", 0.0617, 0.6058, 0.6059], ["S", "18f", 0.0114, 0.1744, 0.834], ["S", "18f", 0.0545, 0.6053, 0.1044]], "relaxed_in": "r²SCAN", "starting_structure": "a calculated one from the Alexandria database"}, "ground_state": {"method": "r²SCAN", "program": "dft", "energy_above_hull_meV_per_atom": 0, "magnetic_order": "none"}, "notes_on_the_results": {"notes": ["By Löwdin's projections, Co1's d orbitals hold 8.00 electrons, and dxy + dx²−y² − (dxz + dyz)/2 − dz² is −0.08, with z along the axis of Vzz; Co2's d orbitals hold 8.00 electrons, and dxy + dx²−y² − (dxz + dyz)/2 − dz² is +0.08, with z along the axis of Vzz. These counts move charge from anions to cations, so they compare only between sites with like neighbours, and to about 0.03 electron. A positive imbalance makes Vzz more positive, but uneven p orbitals, which aren't counted, often outweigh it.", "The remaining notes are on the crystal's structure and ground state.", "At its size, the gap in r²SCAN is typically 20 to 40% too narrow, by our tests, and can be under half the real one."]}, "run_times": {"this_property": ["r²SCAN single point with electric field gradients (32 atoms, 81 k-points): 19 s on 16 vCPUs (AMD EPYC).", "r²SCAN single point (32 atoms, 81 k-points): 38 s on 16 vCPUs (AMD EPYC).", "Together these used 15 vCPU-minutes."]}}